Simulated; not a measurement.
{"formula": "Ba2FeSbS5", "space_group": "Pnma", "property": "dielectric response", "method": {"name": "r²SCAN+rVV10 finite displacements for the vibrations and the Born charges, by forces and Berry phases, and PBEsol+U (U = 3.5 eV on Fe) perturbation theory for the electronic permittivity, at 0 K, in its magnetic order and averaged over that order's domains", "program": "dft", "known_error": "In our tests on magnetic insulators, nearly all with a U, PBEsol's electronic permittivity on its own structures was typically 17% above the measured one (17 crystals, whose mean errors ran from 5 to 40%), and in CrN, where it stood in as it does here, both permittivities were about 35% above those of one measured film."}, "notes": ["The indices and the reflectance, at normal incidence, hold well below the gap and above the vibrations, and the polarisability is by Clausius and Mossotti's relation. A single permittivity is a mean over directions, and the single index and the reflectance follow from the mean electronic permittivity. The principal indices are listed lowest first, and the birefringence is their spread.", "Tensors have x along a and y in the plane of a and b, and a Born tensor is that of the atom at its site's listed position, with a row for each direction of the field. An element's sites are numbered in the structure's order.", "The listed frequencies are harmonic, at Γ and transverse, with each degenerate set given once. Stability away from Γ wasn't calculated.", "The values leave out spin–orbit coupling.", "The remaining notes are on the crystal's structure and ground state.", "Without a U, the gap in r²SCAN+rVV10 of a compound with moments on an open d shell can be several times too narrow.", "r²SCAN+rVV10 can choose the wrong magnetic order, or give one to a crystal that really has none."], "caution": "Some of these results are doubtful; see the notes after them.", "structure": {"cell": {"a": 12.097, "b": 8.847, "c": 8.906}, "sites": [["Ba", "8d", 0.1768, 0.0075, 0.12], ["Fe", "4c", 0.4051, 0.25, 0.3282], ["Sb", "4c", 0.4781, 0.25, 0.9792], ["S", "4c", 0.0063, 0.25, 0.9665], ["S", "4c", 0.2256, 0.25, 0.3841], ["S", "4c", 0.2893, 0.25, 0.8815], ["S", "8d", 0.0543, 0.5489, 0.678]], "relaxed_in": "r²SCAN+rVV10", "starting_structure": "a measured one from the Crystallography Open Database"}, "values": {"static_permittivity": 13.5, "electronic_permittivity": 7.33, "ionic_permittivity": 6.13, "refractive_index": 2.71, "principal_refractive_indices": [2.692, 2.711, 2.72], "birefringence": 0.029, "reflectance_below_the_gap": 0.212, "electronic_polarisability_Å3_per_formula_unit": 38.6, "static_permittivity_tensor": [[12.8, 0, 0], [0, 14.5, 0], [0, 0, 13.1]], "electronic_permittivity_tensor": [[7.4, 0, 0], [0, 7.24, 0], [0, 0, 7.35]], "born_charges_e": [{"site": "Ba", "mean": 2.6, "tensor": [[2.57, 0.52, 0.07], [0.19, 2.71, 0.33], [-0.01, 0.41, 2.51]]}, {"site": "Fe", "mean": 1.72, "tensor": [[2.13, 0, -0.05], [0, 0.71, 0], [0.03, 0, 2.32]]}, {"site": "Sb", "mean": 3.56, "tensor": [[3.29, 0, 0.52], [0, 4.03, 0], [0.57, 0, 3.35]]}, {"site": "S1", "mean": -2.06, "tensor": [[-2.05, 0, 0.33], [0, -1.73, 0], [0.42, 0, -2.4]]}, {"site": "S2", "mean": -2.18, "tensor": [[-3.13, 0, 0.21], [0, -1.63, 0], [0.45, 0, -1.77]]}, {"site": "S3", "mean": -2.11, "tensor": [[-2.65, 0, -0.33], [0, -1.65, 0], [-0.61, 0, -2.05]]}, {"site": "S4", "mean": -2.06, "tensor": [[-1.37, -0.3, -0.26], [-0.01, -2.58, 0.15], [-0.34, -0.44, -2.23]]}], "infrared_active_frequencies_cm-1": [55, 60, 65, 68, 73, 78, 78, 86, 93, 101, 112, 114, 118, 119, 138, 140, 143, 144, 147, 161, 165, 168, 169, 188, 196, 198, 206, 221, 229, 264, 268, 309, 315, 331, 332, 332, 365, 368, 391, 393], "permittivity_that_each_adds": [0.12, 0.04, 0.02, 0.13, 0.0, 0.28, 0.02, 0.08, 0.03, 0.29, 0.13, 1.13, 0.2, 0.16, 0.3, 0.03, 0.34, 0.21, 0.01, 0.26, 0.02, 0.04, 0.48, 0.11, 0.27, 0.02, 0.04, 0.0, 0.27, 0.35, 0.0, 0.28, 0.0, 0.16, 0.03, 0.0, 0.11, 0.04, 0.04, 0.08], "other_optical_frequencies_cm-1": [48, 50, 53, 57, 61, 64, 64, 68, 69, 70, 72, 72, 77, 77, 81, 86, 86, 89, 91, 94, 96, 102, 104, 116, 116, 119, 125, 137, 138, 142, 142, 145, 148, 152, 156, 158, 164, 166, 168, 169, 171, 178, 190, 192, 194, 197, 200, 206, 216, 230, 250, 251, 254, 259, 310, 312, 331, 341, 341, 342, 342, 363, 381, 391, 392], "highest_polar_longitudinal_frequency_cm-1": 402}, "ground_state": {"method": "r²SCAN+rVV10", "program": "dft", "energy_above_hull_meV_per_atom": 0, "magnetic_order": "antiferromagnetic"}, "notes_on_the_results": {"notes": ["Perturbation theory here doesn't take r²SCAN with spin, so the electronic permittivity is PBEsol+U's, on the same structure. HSE06 gave no electronic permittivity. This cell's response would need more memory than we allow. So PBEsol stood in for HSE06, with a U of 3.5 eV on Fe. In our tests PBEsol+U's value was 8 to 34% above HSE06's in seven magnets, and 81% in one with a narrow gap, so it doesn't compare well with another crystal's in HSE06.", "Of the 6.13 that the ions add to the mean permittivity, 1.13 comes from the vibration at 114 cm⁻¹ (kinetic energy 33% S, 32% Fe and 32% Ba). The lowest vibration that adds 0.1 or more is at 55 cm⁻¹ (46% Sb, 28% S, 14% Ba and 12% Fe), and adds 0.12. The polar vibrations' mean frequency, weighted by what each adds and taken over inverse squares, is 124 cm⁻¹.", "The lowest optical vibration's kinetic energy is 50% Sb, 25% Ba and 20% S, and the highest one's 61% S and 38% Fe.", "With so narrow a gap the electronic permittivity can be far off.", "The structure's symmetry forbids piezoelectricity.", "For comparison, the crystal was relaxed again and calculated wholly in PBEsol, with a U of 3.5 eV on Fe, without dispersion forces. Its volume there is 3.5% smaller. Its gap on the k-mesh is then 1.11 eV. That gives a mean electronic permittivity of 8.08 and a static one of 15.1, with the lowest vibration at 48 cm⁻¹. That relaxation, and any run in PBEsol with phonons or Berry phases, count in this record's times, but not in its values."]}, "run_times": {"this_property": ["r²SCAN+rVV10 finite-difference Γ-point phonons with their ground state (72 atoms, 16 k-points, spin-polarised): 2.2 h on 16 vCPUs (AMD EPYC).", "r²SCAN+rVV10 single point with Berry-phase polarisation, 93 runs (72 atoms, 45 k-points, spin-polarised): 1.7 to 19 min each on 16 vCPUs, summing to 8.8 h.", "r²SCAN+rVV10 single point with Berry-phase polarisation, 16 runs (72 atoms, 45 k-points, spin-polarised): 13 to 14 s each on one H100 GPU, summing to 3.5 min.", "HSE06 single point (72 atoms, 9 k-points, spin-polarised): 4.9 min on 16 vCPUs (AMD EPYC).", "HSE06 DFPT permittivity and Born charges with their ground state, out of memory (72 atoms, 9 k-points, spin-polarised): 1.9 h on 32 vCPUs (Intel Xeon).", "PBEsol+U single point, 2 runs (72 atoms, spin-polarised): 31 s (9 k-points) and 1.9 min (30 k-points) on 16 vCPUs (AMD EPYC).", "PBEsol+U single point (72 atoms, 24 k-points, spin-polarised): 58 s on 16 vCPUs (AMD EPYC).", "PBEsol+U single point with band energies (72 atoms, 24 k-points, bands at 36 k-points, spin-polarised): 9 s on one H100 GPU.", "PBEsol+U single point with band energies (72 atoms, 24 k-points, bands at 42 k-points, spin-polarised): 4.8 min on 16 vCPUs (Intel Xeon).", "PBEsol+U DFPT permittivity and Born charges with their ground state (72 atoms, 16 k-points, further k-points of its own for the field's response, spin-polarised): 17 min on 16 vCPUs (AMD EPYC).", "PBEsol+U relaxation (72 atoms, 9 k-points, spin-polarised, 7 steps): 2.1 min on 16 vCPUs (AMD EPYC).", "PBEsol+U single point with band energies, 3 runs (72 atoms, 30 k-points, spin-polarised): from 2.1 min (bands at 15 k-points) to 5.3 min (bands at 49 k-points) on 16 vCPUs (AMD EPYC), summing to 10 min.", "PBEsol+U DFPT Γ-point phonons, permittivity and Born charges with their ground state (72 atoms, 18 k-points, further k-points of its own for the field's response, spin-polarised): 48 s on one H100 GPU.", "Together these used 250 vCPU-hours and 4.4 min of an H100."]}}